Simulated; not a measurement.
{"formula": "KBe2AsH2", "space_group": "Cmcm", "property": "spin–orbit splittings at the band edges", "method": {"name": "r²SCAN with spin–orbit coupling", "program": "dft", "known_error": "In our tests on 11 semiconductors with no atom heavier than tellurium, r²SCAN's split-off energies were typically 5% under the measured ones (in Carrier and Wei, arXiv:cond-mat/0403409), while its gaps are usually too narrow, and its spin splittings have had only one test against measurement (Sakano et al., arXiv:1205.3005)."}, "notes": ["The bands, and so the gap, were made self-consistent with spin–orbit coupling, with no atom moved.", "The crystal has an inversion, which with time reversal keeps every level twofold, so no band's spins are split.", "Coordinates of k are in the reciprocal axes of the conventional cell.", "The remaining notes are on the crystal's structure and ground state.", "The gap in r²SCAN is typically 20 to 30% too narrow, by our tests."], "structure": {"cell": {"a": 6.992, "b": 12.375, "c": 4.384}, "sites": [["K", "4c", 0, 0.1727, 0.25], ["Be", "8e", 0.3323, 0, 0], ["As", "4c", 0, 0.6289, 0.25], ["H", "8g", 0.2052, 0.9565, 0.25]], "relaxed_in": "r²SCAN", "starting_structure": "a calculated one from the Alexandria database"}, "values": {"r²SCAN_gap_without_the_coupling_eV": 2.77, "r²SCAN_gap_with_the_coupling_eV": 2.75, "valence_top_at": "Γ", "conduction_bottom_at": "zone-boundary point k = (0, 1, 0)", "valence_spin_splitting_meV": 0, "valence_spin_splitting_coefficient_α_eV_Å": 0, "conduction_spin_splitting_meV": 0, "conduction_spin_splitting_coefficient_α_eV_Å": 0}, "ground_state": {"method": "r²SCAN", "program": "dft", "energy_above_hull_meV_per_atom": 0, "magnetic_order": "none"}, "notes_on_the_results": {"notes": ["Without the coupling, neither edge is a threefold level that lies clear of the other bands, so no split-off energy is given."]}, "run_times": {"this_property": ["r²SCAN+SOC single point with band energies (12 atoms, 48 k-points, with a search for the band edges over many further k-points): 7 s on 16 vCPUs (AMD EPYC)."]}}